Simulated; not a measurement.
{"formula": "LaRh2", "space_group": "Fd-3m", "property": "electron–phonon coupling and superconductivity", "method": {"name": "Harmonic phonons and their coupling to the electrons by linear response in r²SCAN, without spin–orbit coupling, and then the isotropic Eliashberg equations, with an assumed μ* of 0.13, the conventional value (arXiv:cond-mat/9604124), which we take at the phonons' root mean square energy", "program": "dft", "known_error": "In our tests on 39 superconductors it gave 0.3 to 5.5 times the measured transition temperature, and typically 1.3 times, on 20 its λ was typically 1.5 times the value inferred from experiment, and a few metals that hardly superconduct, or don't, got transitions of up to 12 K."}, "notes": ["The mesh of phonons stands for a supercell 13 Å wide. The electrons' smearing of 0.4 eV, with which the phonons were calculated, can hide a weak charge-density wave. For the sums over the Fermi surface, the phonons and their coupling were interpolated onto a much denser mesh.", "A transition temperature of zero means that none was found down to 0.1 K."], "caution": "Some of these results are doubtful; see the notes after them.", "values": {"electron_phonon_coupling_lambda": 0.31, "lambda_by_the_element_that_moves": {"La": 0.11, "Rh": 0.21}, "three_lowest_branches_share_of_lambda_percent": 21, "most_strongly_coupled_share_of_the_zone_that_gives_half_of_lambda_percent": 44, "superconducting_temperature_K": 0.0, "superconducting_temperature_at_other_mu_star_K": {"0.10": 0, "0.16": 0}, "superconducting_temperature_anisotropic_K": 0.0, "sommerfeld_coefficient_with_phonon_enhancement_mJ_per_K2_per_mol_of_formula_units": 3.9, "states_of_both_spins_at_fermi_level_per_eV_per_atom": 0.42, "plasma_energy_eV": 3.7, "root_mean_square_fermi_speed_1e6_m_per_s": 0.48, "coupling_weighted_logarithmic_mean_phonon_energy_meV": 12, "coupling_weighted_root_mean_square_phonon_energy_meV": 14, "lambda_times_mean_square_phonon_energy_meV2": 61, "phonon_energy_below_which_half_of_lambda_lies_meV": 13, "highest_phonon_energy_meV": 29}, "measured": ["Measured: Sommerfeld coefficient 2.13 mJ/(K²·mol of atoms)."], "structure": {"origin_choice": 2, "cell": {"a": 7.651}, "sites": [["La", "8a", 0.125, 0.125, 0.125], ["Rh", "16d", 0.5, 0.5, 0.5]], "relaxed_in": "r²SCAN", "starting_structure": "a measured one from the Crystallography Open Database"}, "ground_state": {"method": "r²SCAN", "program": "dft", "energy_above_hull_meV_per_atom": 0, "magnetic_order": "none"}, "notes_on_the_results": {"notes": ["With an eighth of the points on the mesh for the Fermi surface, λ comes out 1% higher. The full mesh's density of states is within 3% of the converged one. The phonons' own mesh wasn't refined. At q = (0.5, 0.5, 0.5) in the reciprocal axes of the cell that is given, where a distortion would double the primitive cell, the phonons are merely interpolated, so an instability there could be missed."]}, "run_times": {"this_property": ["r²SCAN single point, 2 runs (6 atoms): 5 s (5×5×5 k-mesh) and 6 s (9×9×9 k-mesh) on 4 vCPUs (AMD EPYC).", "r²SCAN relaxation (6 atoms, 7×7×7 k-mesh, 2 steps): 6 s on 4 vCPUs (AMD EPYC).", "r²SCAN DFPT electron–phonon coupling with its ground state, Boltzmann resistivity and Eliashberg equations (6 atoms, 432 k-points, 16-point q-mesh, 8,192-point fine k- and q-mesh): 65 min on 16 vCPUs (Intel Xeon).", "Together these used 17 vCPU-hours."]}}